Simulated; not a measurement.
{"formula": "LiCd2CrF8", "space_group": "Cmmm", "property": "Bader charges", "method": {"name": "r²SCAN+U (U = 1 eV on Cr), with Bader's analysis of the density", "program": "our DFT code", "known_error": "In our tests on over 100 crystals, our DFT code's and VASP's mean charges of an element differed by 0.01 e in the median, and by about 0.3 e at most, in perchlorates, where our DFT code's match a calculation with all the electrons."}, "notes": ["A Bader charge is not an oxidation state: in a salt it's usually smaller, and in an alloy it also counts how the atoms share the space.", "Our own script averages the atoms' charges, and gives any maximum of the density on a bond between two like atoms of a non-metal or metalloid to those atoms.", "The remaining notes are on the crystal's structure and ground state.", "In our tests on five chlorides and bromides, the gap in r²SCAN with a U was up to 1.5 eV too narrow. We have tested no fluoride, whose gap may be several eV too narrow.", "r²SCAN+U can choose the wrong magnetic order, or give one to a crystal that really has none."], "caution": "The crystal's structure or ground state is in some doubt; see the notes after the results.", "values": {"mean_charges_e": {"Li": 0.93, "Cd": 1.53, "Cr": 2.07, "F": -0.76}, "mean_basin_volumes_Å3": {"Li": 3.5, "Cd": 14.3, "Cr": 7.5, "F": 14.7}}, "structure": {"cell": {"a": 6.697, "b": 6.961, "c": 6.739}, "sites": [["Li", "2a", 0, 0, 0], ["Cd", "4l", 0, 0.5, 0.2426], ["Cr", "2d", 0, 0, 0.5], ["F", "4g", 0.2822, 0, 0], ["F", "4h", 0.2861, 0, 0.5], ["F", "8n", 0, 0.1824, 0.2866]], "relaxed_in": "r²SCAN+U (U = 1 eV on Cr)", "starting_structure": "a calculated one from the Alexandria database"}, "ground_state": {"method": "r²SCAN+U", "program": "our DFT code", "energy_above_hull_meV_per_atom": 48, "magnetic_order": "ferromagnetic", "kind_of_order_is_decided_in_this_method": false}, "notes_on_the_results": {"notes": ["The remaining notes are on the crystal's structure and ground state.", "The magnetic order is undecided, since the lowest states are too close to rank with confidence.", "The gap depends on the order: in r²SCAN+U and on the same k-points, another state, with opposed spins and no net moment, has a gap that is 0.07 eV wider."]}, "run_times": {"this_property": ["Our DFT code, r²SCAN+U single point with Bader charges (12 atoms, 256 k-points, spin-polarised): 83 s on 4 vCPUs (Intel Xeon)."]}}